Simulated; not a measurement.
{"defect": "interstitial Zn", "place": "1.0 Å into the amorphous Al₂O₃ from interface 2, amorphous InGaZnO₄ over amorphous Al₂O₃", "stack": "amorphous Al₂O₃ on amorphous InGaZnO₄", "series": ["interstitial Zn in a stack of amorphous Al₂O₃ on amorphous InGaZnO₄, by its depth at interface 2, amorphous InGaZnO₄ over amorphous Al₂O₃"], "model": "The clean cell has 270 atoms and is 11.0 × 11.0 Å in the plane. It repeats 14 Å of amorphous InGaZnO₄ and 11 Å of amorphous Al₂O₃, with no vacuum. The periodic stack has 14 Å of amorphous InGaZnO₄ and 11 Å of amorphous Al₂O₃, with two abrupt interfaces and no hydrogen. Both glasses were melted and quenched together, with walls to keep their cations from mixing, on the learned potential NEP89, and then annealed on the learned potential PET-MAD, while a restraint kept the layers from polarising along the normal. This one was chosen from 8 that r²SCAN relaxed, by their energies, gaps, built-in fields and odd coordinations. r²SCAN aged it by keeping whichever of 630 local disturbances lowered it, and relaxed its atoms and its period at a fixed area. The disorder of so small a cell leaves a built-in field of about 0.4 V/nm in the amorphous InGaZnO₄, in r²SCAN. It is one model of many possible local structures.", "method": "Plane-wave PAW DFT in our DFT code, with waves that fade out about a cutoff of 510 eV and end at 561, the one k-point (¼, ¼, ¼) and 0.01 eV of Gaussian smearing. The meta-GGA r²SCAN and the screened hybrid HSE06 each relaxed all the atoms, at a fixed lattice. The learned potential PET-MAD, which knows no charge, relaxed 84 starts near this site and proposed 32 forms. Rough neutral single points, and then the relaxed states' orbitals, suggested which charges could be stable with the Fermi level between about -0.1 and 4.2 eV on HSE06's scale below. No charge past ±4 was tried, nor past ±2 in a cell that differs from the clean one only by an O atom or an added H. r²SCAN relaxed the likeliest forms, and some that were built by rule, with the charge +2, +1 or 0. In each charge that it held, it also relaxed any new form among the lowest two that another learned potential found from those forms and 32 or more distortions. That search had two rounds, whose starts and forms are counted together, repeats included. The second had more and other distortions, and handed up to twice as many forms to r²SCAN. HSE06 relaxed the lowest of them and further starts, with the charge +2 or +1. Each charge's lowest state was then solved again, in every functional, with a free spin and a search for lower electronic states. A charge counts only if it stays at the defect. Its periodic images are removed by this study's own solution of Komsa and Pasquarello's model, with a Gaussian charge and a fitted dipole between layers of calculated permittivity, lined up at the far atoms. As a check, HSE06 relaxed each state again in a cell of twice the area, without that search. A layer's band edges are calculated apart, in the same functional on a k-mesh, and lined up by the potential at its inner atoms. They are the bulk material's, and lack a thin layer's confinement, though a monolayer's are those of the lone sheet. A crystal's have r²SCAN's shift from spin–orbit coupling, which nothing else has, and a glass's lie in the tails of its bands. No energy has vibrations or temperature.", "known_errors": "Against 10 measured levels of dangling bonds at Si and SiC under SiO₂, HSE06 was 0.58 eV off on average (28% of the gap). That failed our check, as it did no better between like cases than predicting no change. On Si its +1/0 levels were on average 0.31 eV too low (28%), and its 0/−1 levels 0.13 eV too high (12%). On SiC those of a C adatom over a second-layer C, which may not be the measured centre, were 2.01 eV too high (62%). Against 46 measured levels of main-group defects in bulk crystals, placed in the middle of such stacks' channels, HSE06 gave a value for 43, and was 0.13 eV off on average (7% of the gap). That missed our marks, but beat predicting no change between like cases. Against 24 measured levels of transition metals placed likewise, HSE06 was 0.18 eV off on average (13% of the gap). That passed our check. Against 9 measured levels in insulators, which are less surely assigned, HSE06 gave a value for 7, and was 0.54 eV off on average (8% of the insulator's calculated gap), mostly too low. That missed our marks, but beat predicting no change between like cases. Against 36 measured valence offsets at insulators, HSE06 was 0.73 eV off on average (36% of their size), mostly too low. That missed our marks, but beat predicting no change between like cases. HSE06's isotropic hyperfine couplings were a median of 22% from 9 measured ones. That missed our marks, but beat predicting no change between like cases. This stack's HSE06 barrier for holes from amorphous InGaZnO₄ into amorphous Al₂O₃, as a mean over its interfaces, is 1.21 eV (127%) under one laboratory's measurement, and has the opposite sign, so which side's band edge is the higher is probably wrong here. A 4×4 k-mesh moved r²SCAN's formation energies of seven defects by up to 0.03 eV (about 1%) in a stack on Si that is 12 Å wide, and a Si vacancy's by 0.18 eV (about 5%) in one of 11 Å. The search for forms had one round unless the method says two, and it can miss a lower one, above all in a glass. After one round, a harder search put some charge over 0.1 eV lower in r²SCAN in 18 of 70 random defects, by 0.55 eV on average (19% of those formation energies) and up to 1.3. After two, a third round did so in 8 of 50 others, by 0.47 eV on average (23% of those formation energies) and up to 1.0. A state with fewer than two unpaired electrons had our DFT code's light search for lower electronic states, and its standard one lowered none of 180 such states. In 139 defects, VASP's r²SCAN levels on the same structures differed by 0.02 eV on average (0.8% of the first layer's HSE06 gap).", "notes": ["In HSE06 these atoms have left their sites in the clean stack, by up to 1.6 Å: in charge +2, Zn46 and Al177. The energies and levels of such a charge include that rearrangement.", "In HSE06's charge +2 the stack has rebonded well beyond the defect, and an atom over 5 Å away has moved by over 1 Å. Its energy and levels include that rearrangement.", "A cell of twice the area moves HSE06's energy of charge +2 by +0.20 eV, so the values aren't converged to better than that.", "In HSE06 the far atoms' potential fits the model of charge +2 poorly, so its correction is less sure.", "None of the other charges that were tried gave HSE06 a deep level in that range. This cell can't show a shallow level.", "The defect may have further levels in its own layer's wider gap, since a charge whose orbital lies in the bands of amorphous InGaZnO₄ can't be kept on it here.", "In HSE06 the valence band of amorphous Al₂O₃ reaches into the gap of amorphous InGaZnO₄, to 0.17 eV, so a level or a Fermi level under that lies in that band."], "conventions": "Edges, levels and orbitals count from each functional's own valence edge of amorphous InGaZnO₄, where that layer comes nearest to the defect. A formation energy has the Fermi level there, and exchanges atoms with hcp Zn. A solid element has its r²SCAN structure, a dense k-mesh, and no spin unless it's Cr, Mn, Fe, Co or Ni. A hybrid's energy for a metal is a doubtful zero, as the program often warned there of an unstable state, and its search lowered Co and Ni by 0.1 to 0.3 eV an atom. Atoms keep their numbers in the clean stack. The near atoms' places count from the defect's centre, with z across the layers. Each is at its periodic image nearest that, so a bond may cross the cell's edge. An IAO charge is an atom's charge in our DFT code's intrinsic atomic orbitals.", "band_edges_eV": {"HSE06": {"amorphous InGaZnO₄": {"valence": 0.0, "conduction": 2.62}, "amorphous Al₂O₃": {"valence": 0.17, "conduction": 5.61}}, "HISS": {"amorphous InGaZnO₄": {"valence": 0.0, "conduction": 3.55}, "amorphous Al₂O₃": {"valence": 0.1, "conduction": 6.61}}, "TASK": {"amorphous InGaZnO₄": {"valence": 0.0, "conduction": 2.47}, "amorphous Al₂O₃": {"valence": 0.07, "conduction": 6.18}}, "r²SCAN": {"amorphous InGaZnO₄": {"valence": 0.0, "conduction": 1.51}, "amorphous Al₂O₃": {"valence": 0.14, "conduction": 4.51}}}, "lowest held charges as the Fermi level rises through the gap of amorphous InGaZnO₄": {"HSE06": ["+2"], "HISS": ["+2"], "TASK": ["+2"], "r²SCAN": ["+2"]}, "charge_states": [{"charge": "+2", "formation_energy_eV": {"HSE06": -5.79, "HISS": -7.17, "r²SCAN": -4.0}, "in_HSE06": {"net_spin_moment_mu_B": 0, "atoms": [{"atom": "Zn271", "bonds_angstrom": {"O194": 1.94, "O214": 1.954, "O222": 2.003, "O93": 2.045, "O97": 2.26}, "iao_charge": 1.56}, {"atom": "In22", "bonds_angstrom": {"O203": 2.025, "O64": 2.093, "O131": 2.119, "O231": 2.149, "O77": 2.369}, "iao_charge": 1.2, "iao_charge_in_the_clean_stack": 1.23}, {"atom": "O65", "bonds_angstrom": {"Ga19": 1.814, "Zn46": 1.897, "In35": 2.236, "Zn55": 2.27}, "bond_angles_degrees": [93.6, 96.6, 102.2, 112.5, 125.9, 127.4], "iao_charge": -0.99, "iao_charge_in_the_clean_stack": -0.95}, {"atom": "In37", "bonds_angstrom": {"O203": 2.065, "O261": 2.102, "O242": 2.125, "O68": 2.201, "O218": 2.301}, "iao_charge": 1.2, "iao_charge_in_the_clean_stack": 1.18}, {"atom": "O100", "bonds_angstrom": {"Ga15": 1.814, "Zn45": 2.047, "Zn57": 2.071}, "bond_angles_degrees": [100.0, 104.5, 134.2], "iao_charge": -1.05, "iao_charge_in_the_clean_stack": -1.0}, {"atom": "In39", "bonds_angstrom": {"O102": 2.063, "O70": 2.101, "O218": 2.123, "O261": 2.185, "O117": 2.191}, "iao_charge": 1.25, "iao_charge_in_the_clean_stack": 1.25}, {"atom": "O72", "bonds_angstrom": {"Ga1": 1.851, "Ga2": 1.89, "In21": 2.35}, "bond_angles_degrees": [111.1, 113.3, 116.6], "iao_charge": -0.79, "iao_charge_in_the_clean_stack": -0.8}, {"atom": "Zn46", "bonds_angstrom": {"O65": 1.897, "O114": 1.908, "O77": 2.026, "O231": 2.187}, "bond_angles_degrees": [82.3, 87.3, 88.2, 129.2, 132.0, 133.3], "iao_charge": 1.54, "iao_charge_in_the_clean_stack": 1.54}], "new_bonds_angstrom": {"In21–O72": 2.35, "In37–O218": 2.3, "In39–O117": 2.19, "Zn46–O77": 2.03, "Zn46–O231": 2.19, "Zn55–O65": 2.27, "O93–Zn271": 2.05, "O97–Zn271": 2.26, "Al162–O239": 1.98, "Al177–O197": 1.84, "Al177–O207": 1.75, "Al187–O249": 1.85, "O194–Zn271": 1.94, "O214–Zn271": 1.95, "O222–Zn271": 2.0}, "broken_bonds_angstrom": {"In22–O65": 3.41, "In37–O100": 3.12, "In39–O72": 3.3, "Zn46–O92": 3.92, "Zn46–O136": 3.5, "O97–Al187": 3.05, "Al159–O249": 2.34, "Al162–O207": 2.63, "Al165–O222": 2.88, "Al177–O194": 3.26, "Al177–O214": 2.76}, "largest_move_of_a_host_atom_angstrom": {"within 5 Å": 1.62, "beyond": 1.64}, "included_correction_for_periodic_images_eV": 0.05, "near_atoms_angstrom": {"Zn271": [0.0, 0.0, 0.0], "O194": [-1.66, 0.87, -0.5], "O214": [1.25, 1.34, 0.68], "O222": [0.93, 0.09, -1.77], "O93": [-0.11, -0.85, 1.86], "O97": [0.15, -2.19, -0.53], "Al177": [1.07, 1.75, -2.04], "Al160": [-2.7, -0.49, -0.92], "Ga9": [-0.88, -2.53, 1.19], "O89": [-2.5, -1.55, 0.52], "In26": [1.97, -0.11, 2.29], "Al170": [1.96, -2.31, -0.32], "O69": [2.89, -1.18, 0.64], "Al181": [-2.6, 1.9, 0.57], "Al165": [-0.54, -2.35, -2.21], "In28": [0.32, 2.71, 2.05], "O244": [-2.08, -1.45, -2.3], "O114": [-1.6, 3.01, 1.46], "Zn46": [-2.28, 3.99, 2.95], "O77": [-0.37, 4.16, 3.62], "Zn45": [-0.42, -3.39, 4.53], "Ga19": [-3.39, -4.2, 3.55], "O231": [-2.81, 3.27, 4.95], "Ga15": [1.17, 5.03, 4.12], "O131": [-2.05, -4.38, 4.8], "O65": [-3.82, 5.07, 3.21], "O100": [0.76, -4.79, 5.44], "In22": [-1.45, 4.78, 5.64], "In35": [-4.9, 3.65, 4.55], "Zn55": [5.44, 5.27, 1.77], "Zn57": [1.88, -3.56, 6.67], "O203": [-0.22, 3.93, 7.01], "In21": [-0.41, 1.98, 7.79], "O242": [0.54, -3.79, 8.18], "O64": [-2.59, -5.33, 7.15], "O68": [2.83, 4.42, 7.83], "Ga1": [2.76, 2.89, 8.89], "In37": [0.81, 5.11, 8.36], "O72": [1.03, 2.71, 9.5], "O261": [-0.85, 5.16, 9.65], "Ga2": [0.8, 1.75, 11.12], "O218": [1.67, -5.24, 10.39], "O70": [-1.3, -4.38, 11.76], "In39": [0.1, 5.06, 11.62], "O102": [0.52, 3.17, 12.33], "O117": [0.86, -5.18, -12.11]}}, "change of HSE06's formation energy in a cell of twice the area, eV": 0.2, "higher_forms_without_the_electronic_search": {"r²SCAN": [{"eV_higher": 0.52, "net_spin_moment_mu_B": 0, "new_bonds_angstrom": {"In37–O218": 2.34, "In39–O117": 2.2, "Zn46–O77": 2.06, "Zn46–O231": 2.21, "Zn48–O128": 2.14, "Zn55–O65": 2.27, "O93–Al170": 1.92, "O93–Zn271": 1.91, "Al162–O239": 2.02, "Al177–O197": 1.85, "Al177–O207": 1.73, "O194–Zn271": 1.88, "O214–Zn271": 1.93, "O222–Zn271": 1.93}, "broken_bonds_angstrom": {"Ga17–O131": 2.71, "In22–O65": 3.38, "In25–O117": 2.5, "In37–O100": 2.8, "In39–O72": 3.22, "Zn46–O92": 3.86, "Zn46–O136": 3.48, "Zn48–O93": 3.37, "O89–Al143": 2.57, "Al162–O207": 2.72, "Al165–O222": 3.03, "Al177–O194": 3.3, "Al177–O214": 2.88}}, {"eV_higher": 0.55, "net_spin_moment_mu_B": 0, "new_bonds_angstrom": {"Ga9–O96": 2.09, "In39–O117": 2.24, "O93–Zn271": 1.98, "Al162–O239": 2.03, "Al177–O197": 1.85, "Al177–O207": 1.77, "O194–Zn271": 1.94, "O214–Zn271": 1.96, "O222–Zn271": 2.01}, "broken_bonds_angstrom": {"Ga9–O97": 2.64, "In22–O65": 2.85, "In37–O100": 2.6, "In39–O72": 3.16, "Al162–O207": 2.39, "Al165–O222": 2.83, "Al177–O194": 3.12, "Al177–O214": 2.73}}, {"eV_higher": 0.69, "net_spin_moment_mu_B": 0, "new_bonds_angstrom": {"In28–O135": 2.24, "In28–O231": 2.17, "In37–O218": 2.36, "In39–O117": 2.23, "Zn55–O65": 2.24, "O73–Al181": 2.07, "O94–Zn271": 2.01, "O99–Zn271": 2.04, "O114–Zn271": 1.94, "Al187–O249": 2.15, "O214–Zn271": 2.16}, "broken_bonds_angstrom": {"In22–O65": 3.19, "In28–O94": 4.43, "In28–O214": 3.81, "In32–O135": 2.83, "In37–O100": 2.84, "In39–O72": 3.19, "O99–Al155": 2.67}}, {"eV_higher": 1.3, "net_spin_moment_mu_B": 0, "new_bonds_angstrom": {"Ga9–O96": 1.99, "In26–O87": 2.25, "In37–O218": 2.46, "In39–O117": 2.21, "O69–Zn271": 2.08, "O93–Zn271": 1.9, "O214–Zn271": 2.12, "O222–Zn271": 2.0}, "broken_bonds_angstrom": {"Ga9–O97": 2.79, "In22–O65": 3.03, "In26–O93": 2.73, "In26–O214": 2.78, "In27–O69": 2.77, "In37–O100": 2.73, "In39–O72": 3.22, "Al165–O222": 2.59}}, {"eV_higher": 1.61, "net_spin_moment_mu_B": 0, "new_bonds_angstrom": {"In26–O87": 2.49, "In37–O218": 2.46, "In39–O117": 2.22, "O89–Zn271": 2.27, "O93–Zn271": 1.86, "O135–Zn271": 2.02, "O194–Zn271": 2.06, "O214–Zn271": 2.23}, "broken_bonds_angstrom": {"In22–O65": 3.07, "In25–O117": 2.5, "In32–O135": 3.0, "In37–O100": 2.74, "In39–O72": 3.2, "O89–Al143": 2.56}}]}}], "charges_tried_and_not_held": {"HSE06": {"+1": "an electron lay in the stack's own empty states, wholly or in part"}, "r²SCAN": {"+1": "an electron lay in the stack's own empty states, wholly or in part", "0": "an electron lay in the stack's own empty states, wholly or in part"}}, "agreement_of_the_functionals": {"formation_energies_of_one_sign": "1 of 1"}, "run_times": ["r²SCAN relaxation in our DFT code (270 atoms): 71 s on 16 vCPUs (AMD EPYC).", "search of the defect's forms with the learned potential PET-MAD, 2 runs (271 atoms): 433 to 459 s each on 16 vCPUs (AMD EPYC).", "r²SCAN single point with a search for lower states in our DFT code (270 atoms): 135 s on 16 vCPUs (AMD EPYC).", "r²SCAN rough single points on the proposed forms in our DFT code, 5 runs (271 atoms): 149 to 213 s each on 16 vCPUs (AMD EPYC 9755, Intel Xeon 6975P-C).", "r²SCAN relaxation in our DFT code, 13 runs (270 to 271 atoms): 14 to 25 s each on one H100.", "relaxations with a learned potential, and not DFT, 2 runs (271 atoms): 10 to 21 s each on one shared H100.", "r²SCAN single point with a search for lower states in our DFT code (271 atoms): 13 s on one H100.", "HSE06 relaxation in our DFT code (270 atoms): 19 s on one H200.", "HSE06 single point with a search for lower states in our DFT code (270 atoms): 35 s on one H200.", "HSE06 relaxation in our DFT code, 3 runs (271 to 541 atoms): 22 to 43 s each on one H100.", "HSE06 single point with a search for lower states in our DFT code (271 atoms): 37 s on one H100.", "HISS single point with a search for lower states in our DFT code, 2 runs (270 to 271 atoms): 58 to 63 s each on one H100.", "TASK single point with a search for lower states in our DFT code (271 atoms): 16 s on one H100.", "TASK single point with a search for lower states in our DFT code (270 atoms): 129 s on 16 vCPUs (AMD EPYC).", "HSE06 relaxation in our DFT code (540 atoms): 555 s on 60 vCPUs (Intel Xeon)."]}